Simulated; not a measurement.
{"formula": "YPSe4", "space_group": "P-1", "property": "refractive index and optical absorption", "method": {"name": "r²SCAN+rVV10 by independent particles, moved to HSE06's gap, without excitons, local fields, phonons or spin–orbit coupling", "program": "dft", "known_error": "In our tests on 54 crystals with direct gaps over 1.2 eV, it missed the refractive index measured below the gap by 3% on average, while Abbe numbers were about a quarter too high, and absorption near the edge was often only half the measured."}, "notes": ["Local fields would lower the index and the absorption most for light polarised perpendicular to its layers. In our tests on four layered semiconductors, that index less the one within the layers was 0.2 to 0.6 too high, so a large birefringence may be half the real one, and a small one many times too small or of the wrong sign.", "The onsets share the error of HSE06's gap. In our tests on 150 semiconductors to which it gave 1 to 4 eV, HSE06 missed the measured gap by 0.3 eV on average, and was up to about 1 eV too narrow in ionic ones.", "Coordinates of k are in the reciprocal axes of the conventional cell.", "The remaining notes are on the crystal's structure and ground state.", "The gap in r²SCAN+rVV10 is typically 20 to 30% too narrow, by our tests."], "caution": "Some of these results are doubtful; see the notes after them.", "values": {"refractive_index_at_long_wavelengths": 2.53, "electronic_permittivity": 6.4, "refractive_index_at_589_nm": 2.76, "refractive_index_at_589_nm_by_polarisation": {"at 16° from c": 2.63, "at 13° from b": 2.76, "nearly perpendicular to the bc plane": 2.88}, "birefringence_at_long_wavelengths": 0.202, "birefringence_at_589_nm": 0.25, "abbe_number": null, "onset_of_direct_absorption_at_1_per_μm_eV": 2.45, "onset_above_band_gap_eV": 0.46, "onset_of_direct_absorption_at_10_per_μm_eV": 3.17, "direct_absorption_at_589_nm_per_μm": 0.49, "efficiency_of_an_ideal_solar_cell_0.5_μm_thick_by_direct_absorption_percent": 14.5}, "structure": {"cell": {"a": 6.676, "b": 6.862, "c": 7.138, "alpha": 85.67, "beta": 87.79, "gamma": 83.23}, "sites": [["Y", "2i", 0.2076, 0.2061, 0.0648], ["P", "2i", 0.3048, 0.7625, 0.7968], ["Se", "2i", 0.0861, 0.0282, 0.7352], ["Se", "2i", 0.1123, 0.5257, 0.7595], ["Se", "2i", 0.3857, 0.7688, 0.0966], ["Se", "2i", 0.4287, 0.258, 0.386]], "relaxed_in": "r²SCAN+rVV10", "starting_structure": "a calculated one from the Open Quantum Materials Database"}, "ground_state": {"method": "r²SCAN+rVV10", "program": "dft", "energy_above_hull_meV_per_atom": 0, "magnetic_order": "none"}, "notes_on_the_results": {"notes": ["Every transition is moved up by 0.54 eV, which makes the least direct gap 2.06 eV, as in HSE06. The band gap in HSE06 is 1.99 eV, and without phonons nothing is absorbed between the two.", "The transition across r²SCAN+rVV10's least direct gap, at a point near k = (0.1, 0.01, 0.39), is weak: its Kane energy 2|p|²/m is 0.13 eV, as a mean over polarisations. The first transition at that point whose mean Kane energy is 1 eV or more lies 2.22 eV higher.", "Direct absorption that is under 1 per μm, but can still matter in a thick piece, begins at the least direct gap of 2.06 eV.", "Some polarisation reaches 1 per μm at 2.09 eV, and at 2.62 eV all of them do, a spread of 0.53 eV. The first polarisation lies at 49° from b and the last at 34° from c, 89° apart. In between, the strongest absorption falls back to 1.7 per μm, at 2.32 eV.", "Up to 9 eV, the mean ε₂, smoothed, has a peak of 9.1 at 6.7 eV.", "Light of 589 nm lies above the direct gap, so the index there is the real part of a complex one, which we haven't tested and which can change fast with the wavelength. The mean index rises by 0.2112 from 656 to 486 nm, for an Abbe number of 8.3, which doesn't count, since the crystal absorbs at or near those wavelengths.", "Sunlight (AM1.5G) offers 14.7 mA/cm² above the band gap of 1.99 eV, of which a film 500 nm thick on a mirror, with no reflection at its front, absorbs 9.4 by direct transitions. With only the radiative loss of a perfect absorber with that gap, a film's efficiency would be 14.5%."]}, "run_times": {"this_property": ["HSE06 single point with band energies (12 atoms, 48 k-points, bands at 8 k-points): 31 s on 32 vCPUs (AMD EPYC).", "r²SCAN+rVV10 single point with independent-particle optics, 2 runs (12 atoms, 60 k-points): 16 s (1 k-point for the optics, 32 empty bands) and 3.4 min (69 empty bands) on 16 vCPUs (AMD EPYC).", "Together these used 75 vCPU-minutes."]}}